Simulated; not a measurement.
{"formula": "C6H4BF3O2", "space_group": "P-1", "property": "relaxed structure and formation energy", "method": {"name": "r²SCAN+rVV10", "program": "dft", "known_error": "On molecular and organic crystals with hydrogen in our tests, none with a Hubbard U, it put 14 formation energies 0.1 eV per atom below their measured enthalpies, and made volumes 5% too small, on average. Its competing phases and elements may have used any of our builds. Put on one zero, their energies agreed within 0.13 meV per atom in nine of ten, but about one magnetic run in fifty ended in another state."}, "notes": ["The hull is built from a list of measured and predicted phases of these elements, in the same method. Most of those were relaxed by a learned potential and then loosely by DFT, which in a few left the potential's cell as it was.", "The formation energy leaves out zero-point energy, which matters with so much hydrogen.", "The cohesive energy is relative to free atoms, and not to free molecules.", "An organic compound can lie far above the hull and still keep, since its bonds change only over high barriers.", "The groups are judged by their atoms' distances, and leave out bonds to metals.", "A label such as C1 counts that element's sites, in the structure's order.", "The formation energy is relative to graphite, H₂ molecules, α-rhombohedral B, O₂ molecules and F₂ molecules.", "In a crystal of molecules, the gap in r²SCAN+rVV10 was typically 35 to 45% narrower than by G₀W₀ in our tests."], "values": {"formation_energy_eV_per_atom": -0.832, "energy_above_hull_meV_per_atom": 377, "cohesive_energy_eV_per_atom": 5.22, "band_gap_eV": 3.82, "gap_is_direct": false, "least_direct_gap_eV": 4.09, "density_g_per_cm3": 1.83, "volume_Å3_per_atom": 9.95, "magnetic_order": "none", "covalent_groups_of_non_metals_per_formula_unit": {"C6H4BF3O2": 1}, "dimensions_of_bonding": 0, "is_polar": false, "nearest_neighbours_Å": {"H–O": 0.98, "C–H": 1.08, "C–F": 1.33, "B–O": 1.36, "C–C": 1.38}, "neighbours": {"C1, C2 and C5": "1 F at 1.33 to 1.35 Å and 2 C at 1.38 to 1.39 Å", "C3 and C6": "1 H at 1.08 Å and 2 C at 1.38 to 1.40 Å (C–C–C 118 to 123°)", "C4": "2 C at 1.39 and 1.40 Å (117° apart) and 1 B at 1.56 Å", "H1 and H3": "1 C at 1.08 Å", "H2": "1 O at 0.98 Å, facing 1 O at 1.84 Å (O–H···O 149°)", "H4": "1 O at 0.99 Å, facing 1 O at 1.72 Å (O–H···O 174°)", "B": "2 O at 1.36 and 1.37 Å (118° apart) and 1 C at 1.56 Å", "O1 and O2": "1 H at 0.98 to 0.99 Å and 1 B at 1.36 to 1.37 Å", "F1, F2 and F3": "1 C at 1.33 to 1.35 Å"}, "lowest_mixture_of_other_formulas": [{"formula": "H2BOF3·H2O", "space_group": "P2_1/c", "share_of_atoms": 0.625, "formation_energy_eV_per_atom": -1.934, "structure_is_from": "the Materials Project"}, {"formula": "C", "share_of_atoms": 0.375}], "energy_above_that_mixture_meV_per_atom": 377}, "measured": ["Measured at 100 K: a = 4.376 Å, b = 5.024 Å, c = 15.640 Å, α = 96.48°, β = 94.14° and γ = 92.84° (Madura et al., Crystal Growth & Design, 2014; COD 4512183). The relaxed volume is 6.4% smaller. In the measured cell, the relaxed fractional coordinates put every atom but H within 0.18 Å of its measured place, and every H within 0.26 Å. A measured place of H is often rough, above all where it was found with X-rays, which hardly see H and put it too near the atom that it is bonded to.", "Measured: volume 10.63 Å³/atom (100 K, diffraction)."], "structure": {"cell": {"a": 4.294, "b": 4.957, "c": 15.086, "alpha": 95.73, "beta": 91.25, "gamma": 94.22}, "sites": [["C", "2i", 0.106, 0.4052, 0.2446], ["C", "2i", 0.1246, 0.6421, 0.3905], ["C", "2i", 0.0869, 0.1828, 0.6362], ["C", "2i", 0.1026, 0.4222, 0.7863], ["C", "2i", 0.2221, 0.4344, 0.3317], ["C", "2i", 0.1954, 0.2157, 0.7241], ["H", "2i", 0.1606, 0.0237, 0.5886], ["H", "2i", 0.2398, 0.8542, 0.9146], ["H", "2i", 0.3603, 0.0791, 0.7459], ["H", "2i", 0.4754, 0.2576, 0.9691], ["B", "2i", 0.2411, 0.4477, 0.8837], ["O", "2i", 0.2712, 0.6837, 0.9397], ["O", "2i", 0.3495, 0.22, 0.9133], ["F", "2i", 0.2135, 0.2055, 0.1891], ["F", "2i", 0.2471, 0.672, 0.4735], ["F", "2i", 0.4323, 0.2715, 0.3582]], "relaxed_in": "r²SCAN+rVV10", "before_relaxation": {"source": "a measured one from the Crystallography Open Database", "space_group": "P-1", "cell": {"a": 4.376, "b": 5.024, "c": 15.64, "alpha": 96.48, "beta": 94.14, "gamma": 92.84}, "sites": [["C", "2i", 0.0822, 0.4133, 0.2489], ["C", "2i", 0.1054, 0.6504, 0.3899], ["C", "2i", 0.1066, 0.1776, 0.6375], ["C", "2i", 0.1283, 0.418, 0.7828], ["C", "2i", 0.2016, 0.4451, 0.3339], ["C", "2i", 0.2188, 0.2124, 0.7234], ["H", "2i", 0.1743, 0.0382, 0.5985], ["H", "2i", 0.272, 0.814, 0.9129], ["H", "2i", 0.3625, 0.0923, 0.7427], ["H", "2i", 0.453, 0.25, 0.9576], ["B", "2i", 0.2669, 0.4477, 0.8794], ["O", "2i", 0.3004, 0.6832, 0.9325], ["O", "2i", 0.3668, 0.223, 0.9101], ["F", "2i", 0.1875, 0.213, 0.1958], ["F", "2i", 0.2301, 0.6818, 0.4719], ["F", "2i", 0.4126, 0.2818, 0.3611]]}}, "notes_on_the_results": {"notes": ["DFT reaches this structure both by itself and after a learned potential has taken the relaxation's first steps. No distortion of lower symmetry was looked for, except any that an order of spins or orbitals brings, so the crystal may be unstable against one.", "Its volume ends 6% smaller than in the measured structure from which it began. The calculation leaves out thermal and zero-point expansion.", "The strongest bonds, judged by their lengths, form separate C₆H₄BO₂F₃ groups, and the shortest contact between those is H–O at 1.72 Å. Between atoms other than H it is O–O at 2.71 Å.", "Another structure of this formula, in space group P2_1/c, made of separate C₆H₄BO₂F₃ molecules whose atoms are bonded differently, lies 24 meV per atom below the crystal. That structure has a formation energy of −0.856 eV per atom and 9.5 Å³ per atom, and is listed with 64 atoms in its primitive cell. On its own mesh of k-points, that structure's gap is 4.3 eV in r²SCAN+rVV10.", "The relaxed crystal is itself among the listed phases, and the Materials Project or the COD lists a sample in its space group.", "No moments survive from a start with parallel spins.", "The band gap is indirect, from the zone-boundary point k = (0.5, −0.5, 0.5) to the zone-boundary point k = (0, 0.5, 0). The least direct gap lies at the zone-boundary point k = (0.5, −0.5, 0). Here k is in the reciprocal axes of the conventional cell."]}, "run_times": {"relaxation_and_ground_state": ["The learned potential PET-MAD, first guess at the structure, which DFT may not use (32 atoms): 17 s on 4 vCPUs (Intel Xeon).", "r²SCAN+rVV10 single point, 2 runs (32 atoms, 32 k-points, spin-polarised): 11 s each on 16 vCPUs (AMD EPYC).", "r²SCAN+rVV10 relaxation, 5 runs (32 atoms): from 8 s (24 k-points, 5 steps) to 20 s (32 k-points, 12 steps) on 16 vCPUs (AMD EPYC), summing to 57 s.", "r²SCAN+rVV10 single point with band energies, 2 runs (32 atoms, 32 k-points): 9 s (bands at 37 k-points) and 15 s (bands at 108 k-points) on 16 vCPUs (AMD EPYC).", "Together these used 29 vCPU-minutes."]}}